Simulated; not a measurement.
{"material": "Si₀.₀₆₂₅Ge₀.₉₃₇₅/Hg₀.₀₆₂₅Zn₀.₉₃₇₅S₀.₀₆₂₅Se₀.₉₃₇₅ on Ge(110)", "family": "junctions between semiconductors of different families", "design": {"substrate": "Ge", "face": "110", "first": "Si0.0625Ge0.9375", "second": "Hg0.0625Zn0.9375S0.0625Se0.9375"}, "junction": "Si₀.₀₆₂₅Ge₀.₉₃₇₅/Hg₀.₀₆₂₅Zn₀.₉₃₇₅S₀.₀₆₂₅Se₀.₉₃₇₅ on Ge(110)", "substrate": "Ge", "face": "110", "method": "VASP. Each layer is strained to the substrate's lattice and relaxed in r²SCAN+rVV10. Its band edges are HSE06's, plus the shift that spin–orbit coupling gives the valence edge in r²SCAN. A superlattice of the two, relaxed in r²SCAN, lines them up. An alloy's conduction edge is the centre of its lowest unfolded valley. Its valence edge comes from the centre of its cell's three top levels, split again by the standard three-band formula, with its parents' calculated splitting under this strain and the cell's own strength of spin–orbit coupling.", "check_against_measurements": {"summary": "Against 14 measured junctions between families, the barrier for holes missed by 0.38 eV on average and by up to 0.75. Ten have germanium or its tin alloy as one side, six of them from one laboratory, and all ten steps came out too large in size. Only two join a III–V to a II–VI, and both came out about 0.2 eV too small. The other two, with silicon and copper chloride, came out 0.6 eV too small, and silicon-rich layers were left out of these rules after that was seen. Ten were measured on (001), where the offset depends on the interface's make-up, and all were calculated on (110). Barriers for electrons missed by 0.34 on average, their changes were no better than predicting none, and the gaps weren't scored.", "properties": {"barrier for holes": {"bar": "missed, with values 0.38 eV off on average against a bar of 0.34, though its error in a change is 0.17 where predicting no change has 0.49", "least_change_taken_as_resolved": "0.65 eV"}}, "failed": {"barrier for electrons": "an error in a change of 0.34 eV, against a bar of 0.17 and 0.33 for predicting no change"}}, "limits": "The atoms are at rest and the interfaces abrupt. Each layer is taken as coherent and uniform, whether or not it could be grown so. This method's gaps are mostly too small, by up to about 0.3 eV in cubic III–V compounds, 0.5 in cubic II–VI ones and 0.9 in ZnO, so it can close a narrow gap that is really open. Real interfaces between families mix and dope each other, which is left out. Against the centre of the top levels in cells of 256 atoms, in r²SCAN without spin–orbit coupling, an alloy's valence edge was mostly within 0.04 eV, but up to 0.12 too low in alloys of very unlike anions, whose highest, partly localised level lay up to 0.18 above it. The small cell also mixes the valleys, so the conduction edge can lie 0.3 eV above the cell's lowest level, and is then uncertain by about 0.1.", "definition": "A barrier is the step in energy that a carrier meets in passing from the first layer into the second, as the mean of the superlattice's two interfaces. For electrons it is the second layer's conduction edge less the first's, and for holes the first layer's valence edge less the second's.", "barriers_eV": {"HSE06": {"electrons": -0.011, "holes": 1.408}, "HSE06 with spin–orbit coupling": {"electrons": -0.011, "holes": 1.378}}, "alignment_as_calculated": "of type II, with electrons in the second layer and holes in the first, whose edges lie 0.73 eV apart, though its smaller barrier is near enough to zero for the method's error to change the type", "first_layer": {"material": "Si0.0625Ge0.9375", "cell": "one special quasirandom structure of 32 atoms", "unstrained_a_by_Vegards_law_A": 5.637, "mean_strain_in_plane_percent": 0.23, "strain_along_growth_axis_percent": -0.13, "mean_tensile_stress_in_plane_GPa": 0.5, "mean_bond_lengths_A": {"Ge–Ge": 2.448, "Si–Ge": 2.41}, "band_gap_eV": {"HSE06": 0.823, "HSE06 with spin–orbit coupling": 0.74}, "HSE06_valleys_above_conduction_edge_eV": {"L": [0.0, 0.0, 0.04, 0.04], "Δ": [0.2, 0.2, 0.21], "Γ": [0.2], "X": [0.38, 0.35, 0.35]}, "splitting_of_top_two_valence_bands_from_its_parents_under_this_strain_eV": 0.018, "small_cells_own_highest_level_above_the_valence_edge_eV": 0.002, "structure_before_relaxing": {"cell_A": [[7.99, 0.0, 0.0], [0.0, 11.3, 0.0], [0.0, 0.0, 7.961]], "symbols": ["Ge", "Si", "Ge", "Ge", "Ge", "Ge", "Ge", "Ge", "Ge", "Ge", "Ge", "Ge", "Ge", "Ge", "Ge", "Si", "Ge", "Ge", "Ge", "Ge", "Ge", "Ge", "Ge", "Ge", "Ge", "Ge", "Ge", "Ge", "Ge", "Ge", "Ge", "Ge"], "positions_A": [[0.0, 0.0, 0.995], [0.0, 1.412, 2.985], [1.998, 2.825, 2.985], [1.998, 4.238, 0.995], [0.0, 0.0, 4.976], [0.0, 1.412, 6.966], [1.998, 2.825, 6.966], [1.998, 4.238, 4.976], [0.0, 5.65, 0.995], [0.0, 7.062, 2.985], [1.998, 8.475, 2.985], [1.998, 9.888, 0.995], [0.0, 5.65, 4.976], [0.0, 7.062, 6.966], [1.998, 8.475, 6.966], [1.998, 9.888, 4.976], [3.995, 0.0, 0.995], [3.995, 1.412, 2.985], [5.993, 2.825, 2.985], [5.993, 4.238, 0.995], [3.995, 0.0, 4.976], [3.995, 1.412, 6.966], [5.993, 2.825, 6.966], [5.993, 4.238, 4.976], [3.995, 5.65, 0.995], [3.995, 7.062, 2.985], [5.993, 8.475, 2.985], [5.993, 9.888, 0.995], [3.995, 5.65, 4.976], [3.995, 7.062, 6.966], [5.993, 8.475, 6.966], [5.993, 9.888, 4.976]]}, "structure_after_relaxing": {"cell_A": [[7.99, 0.0, 0.0], [0.0, 11.3, 0.0], [0.0, 0.0, 7.962]], "symbols": ["Ge", "Si", "Ge", "Ge", "Ge", "Ge", "Ge", "Ge", "Ge", "Ge", "Ge", "Ge", "Ge", "Ge", "Ge", "Si", "Ge", "Ge", "Ge", "Ge", "Ge", "Ge", "Ge", "Ge", "Ge", "Ge", "Ge", "Ge", "Ge", "Ge", "Ge", "Ge"], "positions_A": [[0.001, 0.022, 1.023], [0.004, 1.407, 2.99], [1.97, 2.801, 2.986], [1.993, 4.232, 1.0], [0.028, -0.001, 4.949], [0.005, 1.407, 6.962], [1.997, 2.824, 6.967], [1.993, 4.232, 4.972], [0.005, 5.656, 0.995], [0.005, 7.07, 2.99], [1.998, 8.497, 3.013], [1.993, 9.895, 0.999], [-0.0, 5.649, 4.976], [0.005, 7.071, 6.962], [1.993, 8.503, 6.939], [1.994, 9.895, 4.971], [3.995, -0.002, 0.996], [3.99, 1.407, 2.99], [6.02, 2.794, 2.99], [5.997, 4.232, 1.0], [3.968, -0.024, 4.975], [3.991, 1.407, 6.962], [5.993, 2.817, 6.962], [5.997, 4.232, 4.972], [3.99, 5.648, 1.0], [3.99, 7.07, 2.99], [5.993, 8.473, 2.986], [5.998, 9.895, 0.999], [3.995, 5.642, 4.972], [3.991, 7.07, 6.962], [5.997, 8.48, 6.966], [5.997, 9.895, 4.972]]}}, "second_layer": {"material": "Hg0.0625Zn0.9375S0.0625Se0.9375", "cell": "one special quasirandom structure of 32 atoms", "unstrained_a_by_Vegards_law_A": 5.662, "mean_strain_in_plane_percent": -0.21, "strain_along_growth_axis_percent": 0.12, "mean_tensile_stress_in_plane_GPa": -0.3, "mean_bond_lengths_A": {"Hg–Se": 2.615, "Zn–S": 2.36, "Zn–Se": 2.445}, "band_gap_eV": {"HSE06": 2.219, "HSE06 with spin–orbit coupling": 2.107}, "HSE06_valleys_above_conduction_edge_eV": {"Γ": [0.0], "L": [1.27, 1.27, 1.25, 1.25], "X": [1.56, 1.56, 1.54], "Δ": [1.67, 1.67, 1.64]}, "splitting_of_top_two_valence_bands_from_its_parents_under_this_strain_eV": 0.015, "small_cells_own_highest_level_above_the_valence_edge_eV": 0.007, "structure_before_relaxing": {"cell_A": [[7.99, 0.0, 0.0], [0.0, 11.3, 0.0], [0.0, 0.0, 8.017]], "symbols": ["Hg", "Se", "Zn", "S", "Zn", "Se", "Zn", "Se", "Zn", "Se", "Zn", "Se", "Zn", "Se", "Zn", "Se", "Zn", "Se", "Zn", "Se", "Zn", "Se", "Zn", "Se", "Zn", "Se", "Zn", "Se", "Zn", "Se", "Zn", "Se"], "positions_A": [[0.0, 0.0, 1.002], [0.0, 1.412, 3.007], [1.998, 2.825, 3.007], [1.998, 4.238, 1.002], [0.0, 0.0, 5.011], [0.0, 1.412, 7.015], [1.998, 2.825, 7.015], [1.998, 4.238, 5.011], [0.0, 5.65, 1.002], [0.0, 7.062, 3.007], [1.998, 8.475, 3.007], [1.998, 9.888, 1.002], [0.0, 5.65, 5.011], [0.0, 7.062, 7.015], [1.998, 8.475, 7.015], [1.998, 9.888, 5.011], [3.995, 0.0, 1.002], [3.995, 1.412, 3.007], [5.993, 2.825, 3.007], [5.993, 4.238, 1.002], [3.995, 0.0, 5.011], [3.995, 1.412, 7.015], [5.993, 2.825, 7.015], [5.993, 4.238, 5.011], [3.995, 5.65, 1.002], [3.995, 7.062, 3.007], [5.993, 8.475, 3.007], [5.993, 9.888, 1.002], [3.995, 5.65, 5.011], [3.995, 7.062, 7.015], [5.993, 8.475, 7.015], [5.993, 9.888, 5.011]]}, "structure_after_relaxing": {"cell_A": [[7.99, 0.0, 0.0], [0.0, 11.3, 0.0], [0.0, 0.0, 8.017]], "symbols": ["Hg", "Se", "Zn", "S", "Zn", "Se", "Zn", "Se", "Zn", "Se", "Zn", "Se", "Zn", "Se", "Zn", "Se", "Zn", "Se", "Zn", "Se", "Zn", "Se", "Zn", "Se", "Zn", "Se", "Zn", "Se", "Zn", "Se", "Zn", "Se"], "positions_A": [[-0.003, 0.006, 1.002], [0.013, 1.544, 3.118], [2.025, 2.915, 2.953], [2.003, 4.242, 1.002], [0.01, 0.009, 5.011], [0.013, 1.544, 6.904], [2.025, 2.915, 7.068], [2.01, 4.256, 5.011], [0.068, 5.598, 1.002], [0.008, 7.039, 2.996], [2.012, 8.439, 3.034], [2.115, 9.773, 1.002], [0.007, 5.651, 5.011], [0.008, 7.039, 7.026], [2.012, 8.439, 6.988], [1.998, 9.884, 5.011], [3.993, 0.013, 1.002], [3.982, 1.431, 2.996], [5.966, 2.863, 3.013], [5.995, 4.249, 1.002], [3.986, 0.018, 5.011], [3.982, 1.431, 7.025], [5.966, 2.863, 7.008], [5.981, 4.266, 5.011], [3.935, 5.594, 1.002], [3.986, 7.011, 3.006], [5.976, 8.427, 3.025], [5.871, 9.772, 1.002], [3.989, 5.649, 5.011], [3.986, 7.011, 7.016], [5.976, 8.427, 6.996], [5.993, 9.885, 5.011]]}}, "superlattice_before_relaxing": {"cell_A": [[7.99, 0.0, 0.0], [0.0, 11.3, 0.0], [0.0, 0.0, 31.958]], "symbols": ["Ge", "Si", "Ge", "Ge", "Ge", "Ge", "Ge", "Ge", "Ge", "Ge", "Ge", "Ge", "Ge", "Ge", "Ge", "Si", "Ge", "Ge", "Ge", "Ge", "Ge", "Ge", "Ge", "Ge", "Ge", "Ge", "Ge", "Ge", "Ge", "Ge", "Ge", "Ge", "Ge", "Si", "Ge", "Ge", "Ge", "Ge", "Ge", "Ge", "Ge", "Ge", "Ge", "Ge", "Ge", "Ge", "Ge", "Si", "Ge", "Ge", "Ge", "Ge", "Ge", "Ge", "Ge", "Ge", "Ge", "Ge", "Ge", "Ge", "Ge", "Ge", "Ge", "Ge", "Hg", "Se", "Zn", "S", "Zn", "Se", "Zn", "Se", "Zn", "Se", "Zn", "Se", "Zn", "Se", "Zn", "Se", "Zn", "Se", "Zn", "Se", "Zn", "Se", "Zn", "Se", "Zn", "Se", "Zn", "Se", "Zn", "Se", "Zn", "Se", "Hg", "Se", "Zn", "S", "Zn", "Se", "Zn", "Se", "Zn", "Se", "Zn", "Se", "Zn", "Se", "Zn", "Se", "Zn", "Se", "Zn", "Se", "Zn", "Se", "Zn", "Se", "Zn", "Se", "Zn", "Se", "Zn", "Se", "Zn", "Se"], "positions_A": [[0.001, 0.022, 1.023], [0.004, 1.407, 2.99], [1.97, 2.801, 2.986], [1.993, 4.232, 1.0], [0.028, 11.299, 4.949], [0.005, 1.407, 6.962], [1.997, 2.824, 6.967], [1.993, 4.232, 4.972], [0.005, 5.656, 0.995], [0.005, 7.07, 2.99], [1.998, 8.497, 3.013], [1.993, 9.895, 0.999], [7.99, 5.649, 4.976], [0.005, 7.071, 6.962], [1.993, 8.503, 6.939], [1.994, 9.895, 4.971], [3.995, 11.298, 0.996], [3.99, 1.407, 2.99], [6.02, 2.794, 2.99], [5.997, 4.232, 1.0], [3.968, 11.276, 4.975], [3.991, 1.407, 6.962], [5.993, 2.817, 6.962], [5.997, 4.232, 4.972], [3.99, 5.648, 1.0], [3.99, 7.07, 2.99], [5.993, 8.473, 2.986], [5.998, 9.895, 0.999], [3.995, 5.642, 4.972], [3.991, 7.07, 6.962], [5.997, 8.48, 6.966], [5.997, 9.895, 4.972], [0.001, 0.022, 8.984], [0.004, 1.407, 10.952], [1.97, 2.801, 10.947], [1.993, 4.232, 8.961], [0.028, 11.299, 12.91], [0.005, 1.407, 14.924], [1.997, 2.824, 14.928], [1.993, 4.232, 12.934], [0.005, 5.656, 8.957], [0.005, 7.07, 10.951], [1.998, 8.497, 10.974], [1.993, 9.895, 8.961], [7.99, 5.649, 12.938], [0.005, 7.071, 14.924], [1.993, 8.503, 14.901], [1.994, 9.895, 12.933], [3.995, 11.298, 8.957], [3.99, 1.407, 10.951], [6.02, 2.794, 10.952], [5.997, 4.232, 8.961], [3.968, 11.276, 12.937], [3.991, 1.407, 14.924], [5.993, 2.817, 14.924], [5.997, 4.232, 12.934], [3.99, 5.648, 8.961], [3.99, 7.07, 10.951], [5.993, 8.473, 10.948], [5.998, 9.895, 8.961], [3.995, 5.642, 12.933], [3.991, 7.07, 14.924], [5.997, 8.48, 14.928], [5.997, 9.895, 12.934], [7.987, 0.006, 16.925], [0.013, 1.544, 19.041], [2.025, 2.915, 18.876], [2.003, 4.242, 16.926], [0.01, 0.009, 20.934], [0.013, 1.544, 22.827], [2.025, 2.915, 22.992], [2.01, 4.256, 20.934], [0.068, 5.598, 16.926], [0.008, 7.039, 18.919], [2.012, 8.439, 18.957], [2.115, 9.773, 16.926], [0.007, 5.651, 20.934], [0.008, 7.039, 22.949], [2.012, 8.439, 22.911], [1.998, 9.884, 20.934], [3.993, 0.013, 16.926], [3.982, 1.431, 18.92], [5.966, 2.863, 18.936], [5.995, 4.249, 16.926], [3.986, 0.018, 20.934], [3.982, 1.431, 22.948], [5.966, 2.863, 22.932], [5.981, 4.266, 20.934], [3.935, 5.594, 16.926], [3.986, 7.011, 18.929], [5.976, 8.427, 18.949], [5.871, 9.772, 16.925], [3.989, 5.649, 20.934], [3.986, 7.011, 22.939], [5.976, 8.427, 22.919], [5.993, 9.885, 20.934], [7.987, 0.006, 24.943], [0.013, 1.544, 27.058], [2.025, 2.915, 26.894], [2.003, 4.242, 24.943], [0.01, 0.009, 28.951], [0.013, 1.544, 30.844], [2.025, 2.915, 31.009], [2.01, 4.256, 28.951], [0.068, 5.598, 24.943], [0.008, 7.039, 26.936], [2.012, 8.439, 26.974], [2.115, 9.773, 24.943], [0.007, 5.651, 28.951], [0.008, 7.039, 30.966], [2.012, 8.439, 30.928], [1.998, 9.884, 28.951], [3.993, 0.013, 24.943], [3.982, 1.431, 26.937], [5.966, 2.863, 26.953], [5.995, 4.249, 24.943], [3.986, 0.018, 28.951], [3.982, 1.431, 30.966], [5.966, 2.863, 30.949], [5.981, 4.266, 28.951], [3.935, 5.594, 24.943], [3.986, 7.011, 26.946], [5.976, 8.427, 26.966], [5.871, 9.772, 24.943], [3.989, 5.649, 28.951], [3.986, 7.011, 30.956], [5.976, 8.427, 30.936], [5.993, 9.885, 28.951]]}, "superlattice_after_relaxing": {"cell_A": [[7.99, 0.0, 0.0], [0.0, 11.3, 0.0], [0.0, 0.0, 31.958]], "symbols": ["Ge", "Si", "Ge", "Ge", "Ge", "Ge", "Ge", "Ge", "Ge", "Ge", "Ge", "Ge", "Ge", "Ge", "Ge", "Si", "Ge", "Ge", "Ge", "Ge", "Ge", "Ge", "Ge", "Ge", "Ge", "Ge", "Ge", "Ge", "Ge", "Ge", "Ge", "Ge", "Ge", "Si", "Ge", "Ge", "Ge", "Ge", "Ge", "Ge", "Ge", "Ge", "Ge", "Ge", "Ge", "Ge", "Ge", "Si", "Ge", "Ge", "Ge", "Ge", "Ge", "Ge", "Ge", "Ge", "Ge", "Ge", "Ge", "Ge", "Ge", "Ge", "Ge", "Ge", "Hg", "Se", "Zn", "S", "Zn", "Se", "Zn", "Se", "Zn", "Se", "Zn", "Se", "Zn", "Se", "Zn", "Se", "Zn", "Se", "Zn", "Se", "Zn", "Se", "Zn", "Se", "Zn", "Se", "Zn", "Se", "Zn", "Se", "Zn", "Se", "Hg", "Se", "Zn", "S", "Zn", "Se", "Zn", "Se", "Zn", "Se", "Zn", "Se", "Zn", "Se", "Zn", "Se", "Zn", "Se", "Zn", "Se", "Zn", "Se", "Zn", "Se", "Zn", "Se", "Zn", "Se", "Zn", "Se", "Zn", "Se"], "positions_A": [[0.001, 0.065, 1.137], [0.005, 1.59, 2.994], [1.968, 2.98, 2.988], [1.994, 4.283, 0.918], [0.028, 11.456, 4.932], [0.004, 1.578, 6.932], [1.997, 2.991, 6.979], [1.994, 4.393, 4.981], [0.005, 5.689, 1.088], [0.005, 7.252, 2.979], [1.999, 8.676, 3.031], [1.985, 9.953, 0.951], [7.989, 5.807, 4.958], [0.005, 7.231, 6.946], [1.993, 8.665, 6.949], [1.994, 10.057, 4.988], [3.995, 11.333, 1.087], [3.99, 1.59, 2.977], [6.022, 2.97, 3.002], [5.998, 4.286, 0.942], [3.967, 11.436, 4.958], [3.989, 1.572, 6.947], [5.991, 2.982, 6.97], [5.995, 4.392, 4.983], [3.992, 5.679, 1.105], [3.989, 7.251, 2.983], [5.991, 8.651, 2.991], [6.005, 9.957, 0.934], [3.995, 5.801, 4.953], [3.988, 7.23, 6.941], [5.995, 8.638, 6.979], [5.996, 10.053, 4.986], [0.0, 0.187, 8.936], [0.0, 1.557, 10.896], [1.967, 2.946, 10.97], [1.992, 4.393, 8.983], [0.028, 11.457, 12.839], [0.01, 1.63, 14.774], [2.052, 2.944, 14.874], [2.005, 4.436, 12.928], [0.003, 5.819, 8.945], [0.0, 7.237, 10.937], [1.991, 8.667, 10.982], [1.989, 10.061, 8.964], [7.987, 5.832, 12.929], [0.022, 7.099, 15.009], [2.006, 8.511, 14.801], [1.998, 10.068, 12.947], [3.993, 11.46, 8.941], [3.993, 1.559, 10.941], [6.021, 2.946, 10.953], [5.995, 4.396, 8.969], [3.962, 11.457, 12.945], [3.985, 1.446, 15.027], [5.936, 2.904, 14.809], [5.982, 4.432, 12.906], [3.989, 5.813, 8.939], [3.991, 7.258, 10.906], [5.995, 8.653, 10.969], [5.999, 10.062, 8.97], [3.994, 5.838, 12.869], [3.97, 7.066, 14.963], [5.979, 8.456, 14.865], [5.988, 10.059, 12.986], [7.979, 0.1, 16.699], [0.01, 1.344, 19.068], [2.008, 2.716, 18.894], [1.997, 4.117, 16.949], [0.011, -0.162, 20.964], [0.013, 1.366, 22.864], [2.021, 2.743, 22.973], [2.008, 4.09, 20.931], [0.083, 5.574, 16.864], [0.007, 6.867, 18.969], [2.009, 8.256, 18.962], [2.075, 9.695, 16.966], [0.011, 5.484, 20.972], [0.01, 6.882, 22.97], [2.016, 8.28, 22.911], [2.001, 9.718, 20.931], [3.993, -0.055, 16.902], [3.983, 1.268, 18.973], [5.979, 2.669, 18.952], [5.993, 4.149, 16.948], [3.985, -0.147, 20.968], [3.984, 1.27, 22.967], [5.97, 2.695, 22.916], [5.982, 4.106, 20.929], [3.912, 5.575, 16.853], [3.984, 6.842, 18.967], [5.977, 8.241, 18.974], [5.909, 9.689, 16.996], [3.985, 5.481, 20.967], [3.986, 6.848, 22.964], [5.976, 8.264, 22.912], [5.99, 9.722, 20.939], [7.984, -0.144, 25.007], [0.017, 1.4, 27.125], [2.027, 2.764, 26.857], [2.003, 4.079, 24.917], [0.009, -0.174, 28.986], [-0.0, 1.318, 30.961], [2.002, 2.798, 30.997], [2.011, 4.093, 28.911], [0.07, 5.434, 24.952], [0.014, 6.873, 26.942], [2.02, 8.27, 26.953], [2.115, 9.619, 24.939], [0.01, 5.48, 28.951], [0.0, 6.979, 30.92], [1.991, 8.472, 31.031], [2.002, 9.724, 28.91], [3.997, -0.148, 24.955], [3.983, 1.284, 26.936], [5.967, 2.71, 26.951], [6.0, 4.08, 24.934], [3.994, -0.165, 28.917], [3.999, 1.314, 30.909], [5.992, 2.805, 31.022], [5.987, 4.104, 28.946], [3.94, 5.424, 24.961], [3.989, 6.835, 26.971], [5.979, 8.248, 26.935], [5.873, 9.612, 24.933], [3.993, 5.488, 28.995], [3.998, 6.994, 30.952], [6.002, 8.481, 31.009], [5.995, 9.727, 28.883]]}, "run_times": ["r²SCAN+rVV10 relaxation of a strained layer in VASP, 2 runs (32 atoms): 1,799 to 1,980 s each on 16 vCPUs (AMD EPYC, Intel Xeon).", "r²SCAN and HSE06 levels of a strained layer in VASP, 2 runs (32 atoms): 1,907 to 3,511 s each on 16 vCPUs (AMD EPYC, Intel Xeon).", "r²SCAN levels of a strained layer, without and with spin–orbit coupling, in VASP, 2 runs (32 atoms): 944 to 1,022 s each on 16 vCPUs (AMD EPYC, Intel Xeon).", "r²SCAN relaxation of the superlattice in VASP (128 atoms): 3,866 s on 60 vCPUs (AMD EPYC)."]}